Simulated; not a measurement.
{"formula": "AgPbCl3", "space_group": "Cm", "property": "refractive index and optical absorption", "method": {"name": "r²SCAN+rVV10 by independent particles, moved to HSE06's gap, without excitons, local fields, phonons or spin–orbit coupling", "program": "dft", "known_error": "In our tests on 54 crystals with direct gaps over 1.2 eV, it missed the refractive index measured below the gap by 3% on average, while Abbe numbers were about a quarter too high, and absorption near the edge was often only half the measured."}, "notes": ["If p, d or f levels of Pb form a band edge, spin–orbit coupling mixes them, which can brighten a weak or forbidden transition, though not one that parity forbids.", "The onsets share the error of HSE06's gap. In our tests on 56 compounds of Tl, Pb or Bi, HSE06 without spin–orbit coupling missed the measured gap by 0.5 eV on average, and was usually too wide.", "If this is a halide perovskite, its gap with the coupling is far too narrow: in our tests by 0.5 eV with germanium, and in static cubic cells by 1.1 to 2.1 with tin and 1.5 with lead.", "Coordinates of k are in the reciprocal axes of the conventional cell.", "The remaining notes are on the crystal's structure and ground state.", "r²SCAN+rVV10 puts Cu's and Ag's filled d levels too high, so such a compound's gap is typically 1 to 2 eV too narrow, and can close.", "With spin–orbit coupling a gap in r²SCAN+rVV10 is usually too narrow, so it needn't be nearer the real one than the gap without."], "caution": "Some of these results are doubtful; see the notes after them.", "structure": {"cell": {"a": 12.578, "b": 4.123, "c": 5.687, "beta": 110.53}, "sites": [["Ag", "2a", 0, 0, 0], ["Pb", "2a", 0.317, 0, 0.3645], ["Cl", "2a", 0.3458, 0, 0.8988], ["Cl", "2a", 0.649, 0, 0.1463], ["Cl", "2a", 0.9871, 0, 0.4996]], "relaxed_in": "r²SCAN+rVV10", "starting_structure": "a calculated one from the Alexandria database"}, "values": {"refractive_index_at_long_wavelengths": 2.05, "electronic_permittivity": 4.2, "refractive_index_at_589_nm": 2.13, "refractive_index_at_589_nm_by_polarisation": {"at 5° from a": 2.07, "along b": 2.15, "nearly perpendicular to the ab plane": 2.16}, "birefringence_at_long_wavelengths": 0.07, "birefringence_at_589_nm": 0.085, "abbe_number": 19, "onset_of_direct_absorption_at_1_per_μm_eV": 4.03, "onset_above_band_gap_eV": 0.15, "onset_of_direct_absorption_at_10_per_μm_eV": 4.12, "direct_absorption_at_589_nm_per_μm": 0, "efficiency_of_an_ideal_solar_cell_0.5_μm_thick_by_direct_absorption_percent": 0.0}, "ground_state": {"method": "r²SCAN+rVV10", "program": "dft", "energy_above_hull_meV_per_atom": 75, "magnetic_order": "none"}, "notes_on_the_results": {"notes": ["Every transition is moved up by 0.81 eV, which makes the least direct gap 4.01 eV, as in HSE06. The band gap in HSE06 is 3.87 eV, and without phonons nothing is absorbed between the two.", "The transition across r²SCAN+rVV10's least direct gap, at the zone-boundary point k = (0.5, 0.5, −0.5), is weak: its Kane energy 2|p|²/m is 0.37 eV, as a mean over polarisations. The first transition at that point whose mean Kane energy is 1 eV or more lies 0.82 eV higher.", "The polarisations' onsets lie close together: their spread, from where one reaches 1 per μm to where all do, is 0.01 eV.", "Up to 11 eV, the mean ε₂, smoothed by 0.1 eV, has peaks of 4.3 at 5.1 eV, 4.5 at 5.7 eV and 6.3 at 6.5 eV.", "Spin–orbit coupling, which is left out, narrows the least direct gap by 0.82 eV, and may move the onsets by as much. A solar cell's efficiency could be far from this one.", "The remaining notes are on the crystal's structure and ground state.", "The crystal's relaxation moved far from the starting structure.", "The crystal's relaxation began in space group P1 with 5 atoms in the primitive cell, and ended within 0.03 Å of the higher symmetry of space group Cm.", "Another structure of this formula, one from Alexandria in space group R3c, lies 24 meV per atom below the crystal."]}, "run_times": {"this_property": ["HSE06 single point with band energies (5 atoms, 45 k-points, bands at 9 k-points): 7 s on 16 vCPUs (AMD EPYC).", "r²SCAN+rVV10 single point with independent-particle optics (5 atoms, 128 k-points, 53 bands, k·p interpolation between the k-points): 64 s on 4 vCPUs (Intel Xeon).", "r²SCAN+rVV10 single point with independent-particle optics (5 atoms, 128 k-points, 1 k-point for the optics, 12 empty bands): 35 s on 4 vCPUs (Intel Xeon).", "Together these used 8.5 vCPU-minutes."]}}